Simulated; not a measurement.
{"film": "amorphous InGaZnO₄", "defect": "two H in an oxygen vacancy", "method": "Plane-wave PAW DFT in VASP 6.6.1, with the potentials In_d, Ga_d_GW, Zn, O and H, at 450 eV, in a periodic amorphous cell of about 72 metal atoms, made self-consistent at the one k-point (¼, ¼, ¼). Each run begins with a rough one in PBEsol, which in a charged cell gives a BRMIX warning, as it starts from neutral atoms. Every run is a single point at a structure that r²SCAN relaxed in our DFT code, in a cell that a learned potential had quenched. A defect's structure is a minimum from a search about one site. It needn't be the lowest there, nor its charge the stable one. The cell has one defect for about 100 O, and a uniform background cancels any charge. Its O are matched to the perfect film's by the least movement, which also names any vacant site, and a distance from the defect is from the nearest of that site and its H. r²SCAN and LAK are meta-GGAs, and HSE06 is a screened hybrid. A quadrupole coupling, as NMR sees it, is C_Q = eQV_zz/h, where V_zz is the largest principal value in size of the electric field gradient at the nucleus, with the atoms at rest and no spin. η is that tensor's asymmetry, from 0 to 1, and near 1 the sign of C_Q means little. Q is 2.85783 for ²H, −25.58 for ¹⁷O, 772 for ¹¹⁵In, 107 for ⁷¹Ga and 122 for ⁶⁷Zn, in mb (Pyykkö, Mol. Phys. 116, 1328, 2018), the last good to 8%. The cores are frozen, so their polarisation is left out. The atoms described are any H, any hydroxyl's O, the nearest metal to any H on metal and, where electrons are trapped, the nearby metal or pair of metals whose spheres gain most s electrons in r²SCAN. Beside an H, those must also match the metals that hold the electrons in our DFT code. If that leaves no O or no metal, the most changed one is added, which is that within 4 Å whose 1s level the defect moves most, up or down. In, Ga and Zn count as bonded to O within 2.65, 2.35 and 2.5 Å, and to H within 2.45, 2.2 and 2.25, and H to O within 1.3.", "film's_making": "The film is modelled by 8 cubic, periodic and stoichiometric cells of 168 atoms, with no surface and no hydrogen of their own. A learned potential cooled each from a melt, at 10 K/ps from 1,900 to 700 K, at no pressure. r²SCAN relaxed the cells to zero pressure, though a cube keeps a shear stress of about 1 GPa, and aged them: it put a vacancy (neutral, and +2) or a proton at each O, or a hydride beside each metal atom, relaxed, undid that and relaxed again, and kept any form that was over 0.04 eV lower with no O–O or metal–metal bond. A wider search can still find lower ones. A sputtered or ALD film isn't made so, and its structure may differ.", "known_errors": "Against PySCF's r²SCAN with all electrons in 11 small molecules, the gradients at In, Ga and Zn were on average 10 to 12% too small with the usual potentials, and 2 to 4% with semicore ones, which free the next s and p shells. With either they were about 4% too small at O, and 3% too large at H. In four cells of amorphous InGaZnO₄, semicore potentials raised In's by 10%, Ga's by 9% and Zn's by 4%. No value here is corrected for that. In five defects' cells with the usual potentials, a cutoff of 600 eV or four k-points moved an element's in r²SCAN by under 1% on average. No larger cell was tried, and no second code has repeated a film.", "lab_check": "Against seven measured couplings of Zn, Ga and O in crystalline oxides and hydroxides, r²SCAN's median miss was 20%, which misses our bar of 15%, LAK's 20% and HSE06's 18%. r²SCAN's were 20 to 26% too small at three Ga, 43% at the one Zn, and up to 17% too large at three O. With semicore potentials, which we tried afterwards, its median miss was 18%. We found none at In or H, or in a film.", "series": "Quadrupole couplings: pairs of H in oxygen vacancies in amorphous InGaZnO₄", "cell": {"name": "cell 6, site 119", "atoms_with_no_defect": "In24 Ga24 Zn24 O96", "side_Å": 12.75, "film's_density_g/cm³": 5.84}, "charge": "0", "hydrogen_is": "two H on metals", "metals_about_the_vacant_site_in_the_perfect_film": "In3Zn", "atoms_within_4_Å_of_the_defect_or_described_below,_by_their_numbers_in_this_cell,_xyz_in_Å": "the vacant site: 1.22 0.11 -0.93; H 167: 0.00 0.00 0.00; H 168: 1.84 -0.21 -1.38; Zn 52: 1.28 -0.15 0.95; In 3: 1.00 -1.43 -2.56; In 14: -0.47 1.48 -1.09; In 1: 3.03 1.40 -1.18; O 147: 1.28 2.39 -1.92; O 127: 3.49 0.77 -3.11; O 126: -2.20 0.28 -1.34; O 166: -0.25 0.32 -3.06; O 105: 2.58 -2.64 -1.96; O 142: 2.90 1.01 0.85; O 102: -0.39 -2.37 -1.02; O 106: 0.30 0.20 2.61; O 91: -0.35 2.64 0.71; Ga 25: 3.33 -2.28 -0.31; O 87: 4.39 -0.81 -0.44; Zn 68: 1.47 1.32 -3.70; In 16: -2.37 -1.69 -0.41; O 74: 2.04 -1.96 1.06; Zn 61: 0.32 -2.90 0.72; O 83: -1.46 -2.28 1.54; Ga 38: -0.03 1.99 2.40; O 84: 1.69 -0.55 -4.53; O 145: -2.67 0.48 1.95; Zn 58: 3.64 -0.58 -4.53; In 8: -1.87 -0.93 3.23; Ga 29: -1.99 -0.36 -3.28; Ga 47: 4.65 0.16 1.28", "nuclei": [{"nucleus": "²H of atom 167", "is": "an H on metal", "neighbours_(and_how_many_O_each_metal_has)": "Zn at 1.60 Å (3 O), In at 1.90 Å (5 O); nearest O at 2.59 and 2.61 Å", "C_Q_MHz": {"r²SCAN": 0.073, "LAK": 0.075, "HSE06": 0.075}, "η": {"r²SCAN": 0.3, "LAK": 0.3, "HSE06": 0.31}}, {"nucleus": "²H of atom 168", "is": "an H on metal", "neighbours_(and_how_many_O_each_metal_has)": "In at 1.89 Å (5 O), In at 2.01 Å (4 O); nearest O at 2.58 and 2.60 Å", "C_Q_MHz": {"r²SCAN": 0.053, "LAK": 0.055, "HSE06": 0.055}, "η": {"r²SCAN": 0.17, "LAK": 0.17, "HSE06": 0.18}}, {"nucleus": "¹⁷O of atom 147", "is": "the most changed O within 4 Å", "neighbours_(and_how_many_O_each_metal_has)": "Zn at 2.09 Å (5 O), In at 2.14 Å (5 O), In at 2.15 Å (4 O), In at 2.15 Å (5 O)", "from_the_defect_Å": 2.48, "in_the_perfect_film": "Zn at 2.08 Å (5 O), In at 2.11 Å (5 O), In at 2.13 Å (6 O), In at 2.13 Å (6 O)", "moved_from_there_Å": 0.27, "in_the_perfect_film_in_r²SCAN": {"C_Q_MHz": 1.86, "η": 0.62}, "C_Q_MHz": {"r²SCAN": 1.64, "LAK": 1.5, "HSE06": 1.82}, "η": {"r²SCAN": 0.62, "LAK": 0.62, "HSE06": 0.57}}, {"nucleus": "⁶⁷Zn of atom 52", "is": "the nearest metal to an H on metal", "neighbours": "O at 1.96, 1.96 and 1.99 Å; H at 1.60 Å; nearest metal Ga at 2.91 Å", "from_the_defect_Å": 1.6, "in_the_perfect_film": "O at 1.90, 1.91, 1.96 and 2.01 Å; nearest metal Ga at 2.93 Å", "moved_from_there_Å": 0.21, "in_the_perfect_film_in_r²SCAN": {"C_Q_MHz": -20.4, "η": 0.72}, "C_Q_MHz": {"r²SCAN": -12.7, "LAK": -13.0, "HSE06": -12.9}, "η": {"r²SCAN": 0.62, "LAK": 0.59, "HSE06": 0.6}}, {"nucleus": "¹¹⁵In of atom 3", "is": "the nearest metal to an H on metal", "neighbours": "O at 2.08, 2.14, 2.21, 2.26 and 2.28 Å; H at 1.89 Å; nearest metal Zn at 3.02 Å", "from_the_defect_Å": 1.89, "in_the_perfect_film": "O at 2.07, 2.16, 2.16, 2.23, 2.27 and 2.28 Å; nearest metal Zn at 3.02 Å", "moved_from_there_Å": 0.11, "in_the_perfect_film_in_r²SCAN": {"C_Q_MHz": 180, "η": 0.43}, "C_Q_MHz": {"r²SCAN": 219, "LAK": 216, "HSE06": 227}, "η": {"r²SCAN": 0.07, "LAK": 0.08, "HSE06": 0.05}}], "other_atoms_within_4_Å": {"columns": "the atom (and its neighbours), its distance from the defect in Å, C_Q in MHz in the perfect film in r²SCAN, the same here in r²SCAN, LAK and HSE06, and η here in r²SCAN", "rows": ["In 14 (5 O and 1 H, was 6 O) 1.90 -182 -141 -139 -147 0.88", "In 1 (4 O and 1 H, was 6 O) 2.01 168 240 238 252 0.76", "O 127 (InGaZn2) 2.58 3.50 3.61 3.31 3.79 0.21", "O 126 (In2Ga2) 2.59 2.67 2.42 2.30 2.52 0.94", "O 166 (In2GaZn) 2.60 -3.56 -3.07 -2.95 -3.13 0.97", "O 105 (In2Ga) 2.60 4.23 3.89 3.46 4.20 0.08", "O 142 (InGa2Zn) 2.61 1.11 1.34 1.28 1.36 0.84", "O 102 (In2GaZn) 2.61 1.52 1.63 1.56 1.73 0.11", "O 106 (InGaZn2, was GaZn2) 2.64 2.75 -1.52 -1.49 -1.59 0.68", "O 91 (InGaZn) 2.75 3.96 3.87 3.70 4.02 0.91", "Ga 25 (4 O) 2.76 -18.4 -18.4 -18.4 -19.1 0.69", "O 87 (InGa2) 2.78 4.33 3.37 3.24 3.45 0.82", "Zn 68 (5 O) 2.81 18.7 23.7 24.2 23.7 0.50", "In 16 (6 O) 2.94 -310 -286 -285 -303 0.74", "O 74 (GaZn3) 2.98 1.91 -2.01 -1.98 -2.09 0.93", "Zn 61 (4 O) 3.01 -14.9 -14.0 -14.3 -14.5 0.34", "O 83 (In2Zn2) 3.11 -1.83 -1.80 -1.65 -1.93 0.93", "Ga 38 (4 O) 3.12 9.5 9.2 9.2 9.6 0.41", "O 84 (In2Zn2) 3.17 -2.74 -2.78 -2.56 -2.94 0.55", "O 145 (InGaZn) 3.34 4.67 4.85 4.52 5.07 0.73", "Zn 58 (4 O) 3.64 47.5 48.6 49.8 48.9 0.21", "In 8 (5 O, was 4 O) 3.84 -284 -268 -264 -284 0.98", "Ga 29 (5 O) 3.85 13.8 9.9 10.2 10.4 0.46", "Ga 47 (5 O) 3.89 -8.2 -9.0 -9.2 -9.5 0.56"]}, "run_times": ["r²SCAN ground state, with core levels and field gradients, in VASP, 2 runs (168 to 169 atoms): 472 to 497 s each on 16 vCPUs (AMD EPYC, Intel Xeon).", "LAK ground state, with core levels and field gradients, in VASP (169 atoms): 1,075 s on 16 vCPUs (AMD EPYC).", "HSE06 ground state, with core levels and field gradients, in VASP (169 atoms): 3,209 s on 16 vCPUs (Intel Xeon)."]}